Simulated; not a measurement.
{"formula": "CsPbCl3", "space_group": "Pm-3m", "property": "relaxed structure and ground state", "method": {"name": "rev-vdW-DF2", "program": "VASP 6.6.1", "in_general": "The crystal is relaxed with density functional theory in VASP, a plane-wave PAW code, using rev-vdW-DF2, a nonlocal van der Waals functional, with spin. DFT starts from a learned potential's guess (PET-MAD or PET-OMat) where that lies near the starting structure, and from the starting structure too where the guess goes far. A few collinear magnetic orders are tried wherever a moment survives, and the relaxation keeps the starting symmetry unless such an order lowers it. All this is at 0 K, for perfectly ordered crystals, without zero-point energy, spin–orbit coupling or a Hubbard U. VASP gives the energies, forces and stresses, and our own optimiser moves the atoms and the cell, with the stress corrected for the finite cutoff.", "caveats": ["Spin–orbit coupling, which is left out, may narrow this gap. In our tests on 186 insulators with lead, pooled over methods from PBE and r²SCAN to hybrids and G₀W₀, it took 0.3 eV off the gap in the median, and up to 1.4."]}, "structure": {"cell": {"a": 5.656}, "sites": [["Cs", "1a", 0, 0, 0], ["Pb", "1b", 0.5, 0.5, 0.5], ["Cl", "3c", 0, 0.5, 0.5]], "relaxed_in": "rev-vdW-DF2", "starting_structure": "a calculated one from the Materials Project", "before_relaxation": {"space_group": "Pm-3m", "cell": {"a": 5.68}, "sites": [["Cs", "1a", 0, 0, 0], ["Pb", "1b", 0.5, 0.5, 0.5], ["Cl", "3c", 0, 0.5, 0.5]]}}, "values": {"volume_Å3_per_atom": 36.19, "density_g_per_cm3": 4.1, "formation_energy_eV_per_atom": -1.665, "band_gap_eV": 2.05, "least_direct_gap_eV": 2.05, "magnetic_order": "none"}, "notes_on_the_results": {"notes": ["Relaxed CsPbCl₃: space group Pm-3m, 5 atoms in the primitive cell, 36.19 Å³ per atom, 4.10 g/cm³", "Neighbours: Cs has 12 Cl at 4.00 Å [CsCl₁₂ cuboctahedron]. Pb has 6 Cl at 2.83 Å [PbCl₆ octahedron]. Cl has 2 Pb at 2.83 Å (180° apart) and 4 Cs at 4.00 Å.", "Formation energy: −1.665 eV per atom, from bcc Cs (space group Im-3m), fcc Pb (space group Fm-3m) and Cl₂ molecules.", "Magnetism: no moments survive from a start with parallel spins.", "Band gap (rev-vdW-DF2): 2.05 eV, direct, at R. Spin–orbit coupling, which is left out, may narrow this gap. In our tests on 186 insulators with lead, pooled over methods from PBE and r²SCAN to hybrids and G₀W₀, it took 0.3 eV off the gap in the median, and up to 1.4."]}, "run_times": {"this_calculation": ["VASP, rev-vdW-DF2 single point (5 atoms, 32 k-points, spin-polarised, light settings): 25 s on 16 vCPUs (AMD EPYC).", "The learned potential PET-OMat, finite-difference Hessian to precondition DFT's relaxation, 2 runs (5 atoms): 7 to 8 s each on 4 vCPUs (AMD EPYC).", "VASP, rev-vdW-DF2 relaxation, 2 runs (5 atoms, 3 steps): 46 s (108 k-points) and 55 s (32 k-points) on 16 vCPUs (AMD EPYC).", "VASP, rev-vdW-DF2 single point with band energies (5 atoms, 54 k-points, bands at 48 k-points): 19 s on 16 vCPUs (AMD EPYC).", "Together these used 40 vCPU-minutes."]}}